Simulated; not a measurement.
{"formula": "LiCuGa2S4", "space_group": "I-4", "property": "relaxed structure and formation energy", "method": {"name": "r²SCAN", "program": "dft", "known_error": "On compounds other than oxides and halides in our tests, it missed measured formation enthalpies by 0.06 eV per atom and volumes by 1.6% on average. Its competing phases and elements may have used any of our builds. Put on one zero, their energies agreed within 0.13 meV per atom in nine of ten, but about one magnetic run in fifty ended in another state."}, "notes": ["A learned potential took the relaxation's first steps, and DFT finished it. No distortion of lower symmetry was looked for, except any that an order of spins or orbitals brings, so the crystal may be unstable against one.", "The hull is built from a list of measured and predicted phases of these elements, in the same method. Most of those were relaxed by a learned potential and then loosely by DFT, which in a few left the potential's cell as it was.", "In our tests the cohesive energies of 22 transition metals missed by 0.4 eV per atom on average, and a compound carries its elements' errors in proportion.", "A label such as Ga1 counts that element's sites, in the structure's order.", "The formation energy is relative to bcc Li, fcc Cu, α-Ga and orthorhombic S₈.", "Our list of phases has no other structure of this formula, so none was compared.", "r²SCAN puts Cu's and Ag's filled d levels too high, so such a compound's gap is typically 0.6 to 1.1 eV too narrow, and can close."], "values": {"formation_energy_eV_per_atom": -0.948, "energy_above_hull_meV_per_atom": 4, "cohesive_energy_eV_per_atom": 3.82, "band_gap_eV": 2.06, "gap_is_direct": true, "least_direct_gap_eV": 2.06, "density_g_per_cm3": 3.67, "volume_Å3_per_atom": 19.15, "magnetic_order": "none", "dimensions_of_bonding": 3, "is_polar": false, "nearest_neighbours_Å": {"Ga–S": 2.29, "Cu–S": 2.31, "Li–S": 2.38}, "neighbours": {"Li": "4 S at 2.38 Å [LiS₄ tetrahedron]", "Cu": "4 S at 2.31 Å [CuS₄ tetrahedron]", "Ga1": "4 S at 2.29 Å [GaS₄ tetrahedron]", "Ga2": "4 S at 2.29 Å [GaS₄ tetrahedron]", "S": "2 Ga at 2.29 Å, 1 Cu at 2.31 Å and 1 Li at 2.38 Å"}, "shortest_distances_of_other_pairs_Å": {"Li–Cu": 3.76, "Li–Ga": 3.76, "Cu–Ga": 3.76, "Ga–Ga": 3.76}, "lowest_mixture_of_other_formulas": [{"formula": "CuGaS2", "space_group": "I-42d", "share_of_atoms": 0.5, "formation_energy_eV_per_atom": -0.712, "structure_is_from": "the Materials Project"}, {"formula": "LiGaS2", "space_group": "Pna2_1", "share_of_atoms": 0.5, "formation_energy_eV_per_atom": -1.193, "structure_is_from": "the Materials Project"}], "energy_above_that_mixture_meV_per_atom": 4}, "structure": {"cell": {"a": 5.41, "c": 10.468}, "sites": [["Li", "2a", 0, 0, 0], ["Cu", "2c", 0, 0.5, 0.25], ["Ga", "2b", 0, 0, 0.5], ["Ga", "2d", 0, 0.5, 0.75], ["S", "8g", 0.2407, 0.2436, 0.6278]], "relaxed_in": "r²SCAN", "before_relaxation": {"source": "a calculated one, made by putting other elements into a structure from the Materials Project or the Crystallography Open Database and relaxing it with the learned potential PET-OMat", "space_group": "I-4", "cell": {"a": 5.454, "c": 10.555}, "sites": [["Li", "2a", 0, 0, 0], ["Cu", "2c", 0, 0.5, 0.25], ["Ga", "2b", 0, 0, 0.5], ["Ga", "2d", 0, 0.5, 0.75], ["S", "8g", 0.2428, 0.244, 0.6275]]}}, "notes_on_the_results": {"notes": ["Through its 4 S, Li shares corners with 4 Cu and 8 Ga. Through its 4 S, Cu shares corners with 4 Li and 8 Ga. Through its 4 S, each Ga shares corners with 4 Li, 4 Cu and 4 Ga (Ga–S–Ga 111°).", "No moments survive from a start with parallel spins.", "The band gap is direct, at Γ."]}, "run_times": {"relaxation_and_ground_state": ["The learned potential PET-MAD, first guess at the structure, which DFT may not use (8 atoms): 12 s on 4 vCPUs (Intel Xeon).", "r²SCAN single point, 2 runs (8 atoms): 11 s (75 k-points, spin-polarised) and 13 s (245 k-points) on 4 vCPUs (Intel Xeon).", "r²SCAN relaxation (8 atoms, 75 k-points, 5 steps): 18 s on 4 vCPUs (Intel Xeon).", "r²SCAN single point with band energies, 2 runs (8 atoms, 75 k-points): 8 s (bands at 3 k-points) and 30 s (bands at 80 k-points) on 4 vCPUs (Intel Xeon).", "Together these used 6.1 vCPU-minutes."]}}